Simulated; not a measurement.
{"formula": "LiN3", "space_group": "C2/m", "property": "point defect", "of": {"defect": "N vacancy", "site": ["N", "2d", 0, 0.5, 0.5]}, "method": {"name": "HSE06 supercell at one k-point, with the atoms held where r²SCAN left them after a search in PBEsol, and corrected for its size", "program": "VASP 6.6.1, with our DFT code for the band gap and the permittivities, and pydefect 0.10.1 for the correction", "known_error": "Seven anion vacancies' levels were 0.5 eV from measured ones on average."}, "notes": ["Each charge's spin was chosen at a k-point that splits degenerate levels, and in PBEsol unless another came close there, so a higher one may be the true one.", "The remaining notes are on the crystal's structure and ground state.", "r²SCAN makes azides too stable beside N₂. So an azide can seem stable though the real one would release energy by giving off N₂.", "The gap in r²SCAN is typically 20 to 30% too narrow, by our tests."], "caution": "Some of these results are doubtful; see the notes after them.", "structure": {"cell": {"a": 5.541, "b": 3.296, "c": 4.849, "beta": 105.03}, "sites": [["Li", "2a", 0, 0, 0], ["N", "2d", 0, 0.5, 0.5], ["N", "4i", 0.3849, 0, 0.2605]], "relaxed_in": "r²SCAN", "starting_structure": "a calculated one from the Materials Project"}, "values": {"host_band_gap_eV": 5.02, "stable_charges": [1, 0, -1], "transition_levels": [{"charges": "+1/0", "above_valence_band_eV": 3.54, "below_conduction_band_eV": 1.48}, {"charges": "0/-1", "above_valence_band_eV": 4.51, "below_conduction_band_eV": 0.51}]}, "ground_state": {"method": "r²SCAN", "program": "our DFT code", "energy_above_hull_meV_per_atom": 52, "magnetic_order": "none"}, "notes_on_the_results": {"notes": ["Charges from +3 to −1 were calculated, in a supercell of 72 atoms whose images lie 9.7 Å apart. There, at one mean-value k-point, away from Γ, VASP relaxed 16 defect structures with PBEsol, and then, with r²SCAN, the best at each charge that the defect held. A relaxation stops, often at its first step in the second functional, once it is predicted to gain under 4 meV more in the first or 8 meV in the second, and that gain is counted. One that runs out of steps may have up to 50 meV left. The size correction (after Kumagai and Oba) uses a static permittivity of 6.6 to 13.4 by axis. Of two sites it is on the one that is lowest at a charge of +1, by 0.02 eV in PBEsol. Its other charges were started only there, and on another site its levels may differ.", "VASP then ran HSE06 on three of the defect's structures and on the perfect cell, with the atoms held. Those are the states that were stable in r²SCAN or might become so, and the hybrid hasn't tested any other charge. The valence-band top is the perfect cell's highest level, moved by r²SCAN's step from its k-point to the true top, and the gap of 5.0 eV is HSE06's by our DFT code.", "As the Fermi level rises through the gap, the defect's charge goes from +1 to 0, then −1. (+1/0) lies 3.54 eV above the valence-band top and 1.48 eV below the conduction-band bottom. (0/−1) lies 4.51 eV above the valence-band top and 0.51 eV below the conduction-band bottom.", "Counting from the valence-band top, the study from r²SCAN's energies, in the same gap, has (+1/0) at 3.39 eV; (0/−1) at 4.31 eV.", "At a charge of +1, its 2 nearest N (at first 1.17 Å away) move about 0.6 Å inwards, and two N have formed a bond of 1.11 Å. At a charge of 0, with one unpaired electron and 88% of the atoms' spin on two N, its 2 nearest N (at first 1.17 Å away) move about 0.6 Å inwards, and two N have formed a bond of 1.19 Å. At a charge of −1, with two unpaired electrons and 84% of the atoms' spin on two N, its 2 nearest N (at first 1.17 Å away) move about 0.55 Å inwards, and two N have formed a bond of 1.29 Å.", "In the study in r²SCAN, the last electron at a charge of −1 is bound hardly more deeply, if at all, than one that traps itself in the perfect crystal, which gains 1.41 eV with its self-interaction avoided. So it may belong or pass to the host, and that charge may not be stable. HSE06 often makes so wide a gap too narrow, by a few tenths of an eV or, in the widest, by over 2 eV, so levels may lie further from one edge or both than is given, and one just inside the true gap may be missed."]}, "run_times": {"this_property": ["Our DFT code, r²SCAN single point (4 atoms, 196 k-points): 6 s on 4 vCPUs (Intel Xeon).", "Our DFT code, HSE06 single point with band energies (4 atoms, 147 k-points, bands at 6 k-points): 8 s on 16 vCPUs (Intel Xeon).", "Our DFT code, r²SCAN single point with band energies (4 atoms, 405 k-points, bands at 4 k-points): 9 s on 4 vCPUs (Intel Xeon).", "Our DFT code, r²SCAN DFPT Γ-point phonons, permittivity and Born charges with their ground state (4 atoms, 196 k-points, further k-points of its own for the field's response): 13 s on 4 vCPUs (AMD EPYC).", "pydefect, finite-size charge corrections, 17 runs: 2 s each on 4 vCPUs, summing to 34 s.", "Its runs, timed or not, include those on the perfect crystal, and the semilocal search for the defect's structures."]}}